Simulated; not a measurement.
{"material": "Two layers of CdI₂-type CaBr₂, antiparallel", "series": ["One layer on CdI₂-type CaBr₂, antiparallel, on a common lattice: the upper layer changes", "CdI₂-type CaBr₂ on one layer, antiparallel, on a common lattice: the lower layer changes", "Bilayers of one compound, octahedral (T), in which one layer is the mirror image of the other: the compound changes"], "method": "Plane-wave PAW DFT in VASP, with static nuclei and a dipole correction, for a free-standing stack. It's relaxed in r²SCAN+rVV10 at 380 eV and 9×9 k-points, and again in each of rev-vdW-DF2, optB86b-vdW and LDA, on that method's own lattice. The lattice is the lone layer's. HSE06-D3(BJ) gives single points on the r²SCAN+rVV10 structures, at 350 eV and 6×6 k-points. Levels are generalised Kohn–Sham ones, on the mesh and the lines of symmetry, or for HSE06 on its mesh and at the main method's edges and valleys. Spin–orbit coupling is left out unless it's named, and starts with spin were tried in r²SCAN+rVV10. Each layer's type of structure is assumed, and it may never have been made in that form. The whole upper layer is shifted along the cell's long diagonal, and at each shift only its mean place in the plane is held. Each stacking keeps its symmetry, which in the hollows is threefold. Barriers and stresses are read from a Fourier series through those energies and slopes. Real bilayers switch by moving their walls, so the barrier gives no coercive field. The FFT grids are set by hand, so that compared runs share them, and VASP warns wherever one is under its accurate size.", "definitions": "In the eclipsed stacking the facing anions lie over each other, and the hollow ones are a third and two thirds of the cell's long diagonal from it. A stacking's letters are its planes' sites from the bottom, with capitals for the anions and a space between layers. Two layers are parallel if the sites run the same way from the first plane of each to its second. The binding energy is against the layers alone on the same lattice, per area of one interface, and a spacing is between the facing planes of atoms. The potential's step is the electrostatic potential in the vacuum above less that below, and so is positive where the dipole points up. An electron's vacuum level is that much higher below than above. The polarisation is the dipole per area, which is ε₀ times the step. The moved electrons are those that cross the middle of a gap as the layers are put together.", "known_errors": ["Against measurements, r²SCAN+rVV10's mean absolute error, as a share of their mean, is 16% for the steps of BN's and four dichalcogenides' parallel stacks of 2 to 6 layers (chiefly Wang et al., arXiv:2108.07659, and Cao et al., arXiv:2407.20303; 14 values, mostly too low; 18% in changes between like cases, with 13 of 16 the right way; mark met); 2.8% for a BN bilayer's steps up to 1.7 GPa (arXiv:2609.30491; 5 values, mostly too high; 13% in changes between like cases, with 10 of 10 the right way; mark met); 6% for the splittings at K between the layers of WSe₂ (2 values; 36% in changes between like cases, with 1 of 1 the right way; mark met); 7% for bilayers' shear modes (10 values, mostly too low; 29% in changes between like cases, with 4 of 4 the right way; mark met); 6% for their breathing modes (7 values, mostly too low; 48% in changes between like cases, with 5 of 5 the right way; mark met); 51% for a shear wall's width in WS₂ (Weston et al., arXiv:1911.12664, who don't define it; 1 value, too high; mark missed); 0.3% for hexagonal layers' lattice constants, against their bulk crystals' (11 values, mostly too high; 2.2% in changes between like cases, with 53 of 53 the right way; mark met); 1.6% for the distances between layers' middles, against their bulk crystals' (13 values, mostly too high; 3.4% in changes between like cases, with 67 of 67 the right way; mark met). The marks are our own, and were set beforehand.", "Barriers and binding energies weren't checked against measurements. In an early sample of these bilayers, the bridge's energy differs from the RPA's by 6% (40 cases, and 30% at worst) in r²SCAN+rVV10, and by 77% (40 cases, mostly above, and 124% at worst) in HSE06-D3(BJ). Neither the RPA nor HSE06-D3(BJ) has its own spacings, on which that energy depends steeply.", "The LDA has no long-range dispersion. Its binding energies in an early sample of bilayers differ from r²SCAN+rVV10's by 34% (144 cases, mostly below, and 50% at worst).", "In an early sample, Quantum ESPRESSO differs from VASP by 7% (47 cases, mostly below, and at worst −9.9 against +1.9 mV) in the step, and 11% (56 cases, mostly below, and 18% at worst) in the bridge's energy. Each such percentage is the sum of the differences' sizes over the sum of the values'. A later case can differ by more than the sample's worst.", "A Janus layer's own step differs between the codes through Quantum ESPRESSO's potentials, which were made for PBE. In one MoSSe layer its step is 11% under VASP's with PseudoDojo's and 5% over with SG15's, while harder potentials move VASP's by under 2%.", "Band edges and gaps weren't checked against measurements. These methods' gaps, HSE06's included, are usually under a free layer's quasiparticle gap."], "layers_from_the_bottom": [{"layer": "CdI₂-type CaBr₂", "structure": "octahedral (T)", "r²SCAN+rVV10": {"own_lattice_constant_A": 4.223, "strain_percent": 0.0, "size_of_its_own_step_V": 0.0}}], "symmetry": "The two hollow stackings are each other's mirror images, with the same energy and opposite dipoles. So only the first is listed, and the bridge and the eclipsed stacking have no vertical dipole.", "lattice_constant_A": {"r²SCAN+rVV10": 4.223, "rev-vdW-DF2": 4.216, "optB86b-vdW": 4.204, "LDA": 4.115}, "binding_energy_in_the_lower_hollow_meV_per_A2": {"r²SCAN+rVV10": 9.45, "LDA": 6.86}, "stackings": {"first hollow": {"sites": "AbC AcB", "spacing_A": {"r²SCAN+rVV10": 3.152, "rev-vdW-DF2": 3.151, "optB86b-vdW": 3.14, "LDA": 2.982}, "potential's_step_mV": {"r²SCAN+rVV10": -38.8, "rev-vdW-DF2": -34.3, "optB86b-vdW": -34.2, "LDA": -41.4, "HSE06-D3(BJ)": -37.5}, "upward_force_left_on_the_upper_layer_eV_per_A_per_cell": {"HSE06-D3(BJ)": -0.051}, "electrons_moved_up_1e12_per_cm2": {"r²SCAN+rVV10": [0.66]}, "rise_of_the_mean_potential_at_the_atoms_between_the_layers_mV": {"r²SCAN+rVV10": -37.4, "rev-vdW-DF2": -33.0, "rev-vdW-DF2 with spin–orbit coupling": -33.0, "optB86b-vdW": -32.9, "LDA": -40.2, "HSE06": -36.0}, "shear_mode_of_rigid_layers_per_cm": {"r²SCAN+rVV10": 15.5, "rev-vdW-DF2": 14.9, "optB86b-vdW": 15.3, "LDA": 16.2}, "breathing_mode_of_rigid_layers_per_cm": {"r²SCAN+rVV10": 29.5, "rev-vdW-DF2": 28.7, "optB86b-vdW": 29.5, "LDA": 31.7}, "gap_eV": {"r²SCAN+rVV10": 5.29, "rev-vdW-DF2": 4.677, "rev-vdW-DF2 with spin–orbit coupling": 4.569, "optB86b-vdW": 4.711, "LDA": 4.449, "HSE06": 6.124}, "valence_and_conduction_edges_against_the_vacuum_above_eV": {"r²SCAN+rVV10": [-7.826, -2.537], "rev-vdW-DF2": [-7.586, -2.909], "rev-vdW-DF2 with spin–orbit coupling": [-7.477, -2.908], "optB86b-vdW": [-7.561, -2.85], "LDA": [-7.564, -3.115], "HSE06": [-8.292, -2.167]}, "their_places": {"r²SCAN+rVV10": ["0.20 of the way from Γ to K, with 46% and 54% on the layers from the bottom", "M, with 71% and 29% on the layers from the bottom"], "rev-vdW-DF2 with spin–orbit coupling": ["0.12 of the way from Γ to K, with 46% and 54% on the layers from the bottom", "M, with 71% and 29% on the layers from the bottom"], "HSE06": ["0.20 of the way from Γ to K, with 46% and 54% on the layers from the bottom", "M, with 68% and 32% on the layers from the bottom"]}}, "bridge": {"sites": "midway between the hollows", "energy_over_the_first_hollow_meV_per_cell": {"r²SCAN+rVV10": 15.03, "LDA": 14.69, "HSE06-D3(BJ)": 21.67}, "spacing_A": {"r²SCAN+rVV10": 3.306, "LDA": 3.14}, "upward_force_left_on_the_upper_layer_eV_per_A_per_cell": {"HSE06-D3(BJ)": -0.051}}, "eclipsed": {"sites": "AbC CbA", "energy_over_the_first_hollow_meV_per_cell": {"r²SCAN+rVV10": 62.72, "LDA": 52.44, "HSE06-D3(BJ)": 92.87}, "spacing_A": {"r²SCAN+rVV10": 3.899, "rev-vdW-DF2": 3.85, "optB86b-vdW": 3.829, "LDA": 3.716}, "upward_force_left_on_the_upper_layer_eV_per_A_per_cell": {"HSE06-D3(BJ)": -0.043}}}, "sliding_between_the_hollows": {"change_in_the_step_from_the_first_to_the_second_mV": {"r²SCAN+rVV10": 77.6, "rev-vdW-DF2": 68.6, "optB86b-vdW": 68.3, "LDA": 82.8, "HSE06-D3(BJ)": 74.9}, "half_the_change_in_polarisation_pC_per_m": {"r²SCAN+rVV10": 0.344, "rev-vdW-DF2": 0.304, "optB86b-vdW": 0.302, "LDA": 0.367, "HSE06-D3(BJ)": 0.332}, "methods_agree_on_that_change's_sign": "yes", "barrier_from_the_lower_hollow_meV_per_cell": {"r²SCAN+rVV10": 15.03, "LDA": 14.69}, "barrier_from_the_lower_hollow_meV_per_A2": {"r²SCAN+rVV10": 0.973, "LDA": 1.002}, "largest_shear_stress_out_of_the_lower_hollow_MPa": {"r²SCAN+rVV10": 205.0, "LDA": 220.0}}, "lone_wall_between_opposite_domains": {"model": "These are worked out from each method's sliding curve and the layer's stiffness, by the continuum Frenkel–Kontorova model of two flat sheets that share the strain, and not from a cell with a wall in it. A shear wall runs along the slip, and a tensile one across it. The width is the slip over its steepest gradient.", "layer's_C11_and_C12_N_per_m": {"r²SCAN+rVV10": [24.4, 4.8], "rev-vdW-DF2": [23.0, 4.4], "optB86b-vdW": [23.2, 4.5], "LDA": [23.2, 4.5]}, "shear_wall's_energy_eV_per_nm": {"r²SCAN+rVV10": 0.403, "rev-vdW-DF2": 0.383, "optB86b-vdW": 0.395, "LDA": 0.394}, "shear_wall's_width_nm": {"r²SCAN+rVV10": 3.06, "rev-vdW-DF2": 3.04, "optB86b-vdW": 2.93, "LDA": 2.87}, "tensile_wall's_energy_eV_per_nm": {"r²SCAN+rVV10": 0.635, "rev-vdW-DF2": 0.601, "optB86b-vdW": 0.622, "LDA": 0.619}, "tensile_wall's_width_nm": {"r²SCAN+rVV10": 4.83, "rev-vdW-DF2": 4.77, "optB86b-vdW": 4.61, "LDA": 4.52}}, "r²SCAN+rVV10_along_the_long_diagonal": {"shift_from_the_eclipsed_stacking_A": [0.0, 1.219, 2.438, 3.048, 3.657], "energy_meV_per_cell": [62.72, 42.52, 0.0, 8.87, 15.03], "spacing_A": [3.899, 3.619, 3.152, 3.24, 3.306], "potential's_step_mV": [0.0, -5.2, -38.8, -23.4, 0.0]}, "r²SCAN+rVV10_structure_in_the_first_hollow": {"cell_A": [[3.6573, -2.1115, 0.0], [3.6573, 2.1115, 0.0], [0.0, 0.0, 24.0]], "fractional_positions": {"Br": "0.0000 0.0000 0.3037; 0.6667 0.6667 0.4343; 0.0000 0.0000 0.5657; 0.3333 0.3333 0.6963", "Ca": "0.3333 0.3333 0.3690; 0.6667 0.6667 0.6309"}}, "run_times": ["r²SCAN+rVV10 relaxation in VASP, 7 runs (3 to 6 atoms): 71 to 340 s each on 8 vCPUs (AMD EPYC, Intel Xeon).", "r²SCAN+rVV10 relaxation in VASP, 4 runs (6 atoms): 257 to 354 s each on 16 vCPUs (AMD EPYC, Intel Xeon).", "r²SCAN+rVV10 single point and bands in VASP (6 atoms): 178 s on 16 vCPUs (AMD EPYC).", "r²SCAN+rVV10 single points in VASP (6 atoms): 630 s on 8 vCPUs (AMD EPYC).", "rev-vdW-DF2 relaxation in VASP, 9 runs (3 to 6 atoms): 37 to 344 s each on 8 vCPUs (AMD EPYC, Intel Xeon).", "rev-vdW-DF2 single point and bands in VASP (6 atoms): 110 s on 8 vCPUs (AMD EPYC).", "rev-vdW-DF2 single point and bands with spin–orbit coupling in VASP (6 atoms): 421 s on 16 vCPUs (AMD EPYC).", "rev-vdW-DF2 single points in VASP (6 atoms): 185 s on 8 vCPUs (AMD EPYC).", "optB86b-vdW relaxation in VASP, 9 runs (3 to 6 atoms): 62 to 274 s each on 8 vCPUs (AMD EPYC, Intel Xeon).", "optB86b-vdW single point and bands in VASP (6 atoms): 79 s on 8 vCPUs (Intel Xeon).", "optB86b-vdW single points in VASP (6 atoms): 227 s on 8 vCPUs (Intel Xeon).", "LDA relaxation in VASP, 9 runs (3 to 6 atoms): 26 to 413 s each on 8 vCPUs (AMD EPYC, Intel Xeon).", "LDA single point and bands in VASP (6 atoms): 81 s on 8 vCPUs (Intel Xeon).", "LDA single points in VASP (6 atoms): 177 s on 8 vCPUs (AMD EPYC).", "HSE06-D3(BJ) single point in VASP, 3 runs (6 atoms): 255 to 434 s each on 32 vCPUs (AMD EPYC).", "r²SCAN+rVV10 single points with spin in VASP (6 atoms): 613 s on 8 vCPUs (Intel Xeon).", "r²SCAN+rVV10 single points of the layers, together and alone, in VASP (6 atoms): 243 s on 8 vCPUs (AMD EPYC)."]}